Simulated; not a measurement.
{"formula": "ZnS", "space_group": "P3m1", "property": "electric field gradients and quadrupole couplings", "method": {"name": "r²SCAN", "program": "dft", "known_error": "In our tests on 74 crystals, 83 quadrupole couplings of various elements lay typically 10% from the measured ones, and within 25% four times in five, though small ones can be far off."}, "notes": ["The gradients are for atoms at rest. Vzz is the tensor's principal value of largest size. A coupling is the size of eQVzz/h, for the isotope's tabulated quadrupole moment Q (Stone, IAEA, INDC(NDS)-0833, 2021). A site's number counts its element's sites in the structure's order.", "The remaining notes are on the crystal's structure and ground state.", "The gap in r²SCAN is typically 20 to 30% too narrow, by our tests."], "structure": {"cell": {"a": 3.81, "c": 56.043}, "sites": [["Zn", "1a", 0, 0, 0], ["Zn", "1a", 0, 0, 0.1112], ["Zn", "1a", 0, 0, 0.2778], ["Zn", "1a", 0, 0, 0.389], ["Zn", "1a", 0, 0, 0.5555], ["Zn", "1a", 0, 0, 0.6667], ["Zn", "1a", 0, 0, 0.8334], ["Zn", "1b", "1/3", "2/3", 0.0556], ["Zn", "1b", "1/3", "2/3", 0.2222], ["Zn", "1b", "1/3", "2/3", 0.4445], ["Zn", "1b", "1/3", "2/3", 0.6111], ["Zn", "1b", "1/3", "2/3", 0.7778], ["Zn", "1b", "1/3", "2/3", 0.889], ["Zn", "1c", "2/3", "1/3", 0.1667], ["Zn", "1c", "2/3", "1/3", 0.3334], ["Zn", "1c", "2/3", "1/3", 0.5], ["Zn", "1c", "2/3", "1/3", 0.7222], ["Zn", "1c", "2/3", "1/3", 0.9445], ["S", "1a", 0, 0, 0.0416], ["S", "1a", 0, 0, 0.1528], ["S", "1a", 0, 0, 0.3194], ["S", "1a", 0, 0, 0.4306], ["S", "1a", 0, 0, 0.5972], ["S", "1a", 0, 0, 0.7084], ["S", "1a", 0, 0, 0.8751], ["S", "1b", "1/3", "2/3", 0.0973], ["S", "1b", "1/3", "2/3", 0.2639], ["S", "1b", "1/3", "2/3", 0.4861], ["S", "1b", "1/3", "2/3", 0.6528], ["S", "1b", "1/3", "2/3", 0.8194], ["S", "1b", "1/3", "2/3", 0.9306], ["S", "1c", "2/3", "1/3", 0.2084], ["S", "1c", "2/3", "1/3", 0.3751], ["S", "1c", "2/3", "1/3", 0.5416], ["S", "1c", "2/3", "1/3", 0.7639], ["S", "1c", "2/3", "1/3", 0.9861]], "relaxed_in": "r²SCAN", "starting_structure": "a calculated one from the Materials Project"}, "values": {"sites": {"Zn1": {"Vzz_1e21_V_per_m2": 0.026, "asymmetry": 0.0, "Vzz_axis": "along c (towards a neighbouring S)", "isotope": "67Zn", "quadrupole_coupling_size_MHz": 0.078, "highest_NQR_line_MHz": 0.023}, "Zn2": {"Vzz_1e21_V_per_m2": 0.041, "asymmetry": 0.0, "Vzz_axis": "along c (towards a neighbouring S)", "isotope": "67Zn", "quadrupole_coupling_size_MHz": 0.122, "highest_NQR_line_MHz": 0.037}, "Zn3": {"Vzz_1e21_V_per_m2": 0.027, "asymmetry": 0.0, "Vzz_axis": "along c (towards a neighbouring S)", "isotope": "67Zn", "quadrupole_coupling_size_MHz": 0.08, "highest_NQR_line_MHz": 0.024}, "Zn4": {"Vzz_1e21_V_per_m2": 0.041, "asymmetry": 0.0, "Vzz_axis": "along c (towards a neighbouring S)", "isotope": "67Zn", "quadrupole_coupling_size_MHz": 0.12, "highest_NQR_line_MHz": 0.036}, "Zn5": {"Vzz_1e21_V_per_m2": 0.027, "asymmetry": 0.0, "Vzz_axis": "along c (towards a neighbouring S)", "isotope": "67Zn", "quadrupole_coupling_size_MHz": 0.078, "highest_NQR_line_MHz": 0.024}, "Zn6": {"Vzz_1e21_V_per_m2": 0.042, "asymmetry": 0.0, "Vzz_axis": "along c (towards a neighbouring S)", "isotope": "67Zn", "quadrupole_coupling_size_MHz": 0.123, "highest_NQR_line_MHz": 0.037}, "Zn7": {"Vzz_1e21_V_per_m2": -0.076, "asymmetry": 0.0, "Vzz_axis": "along c (towards a neighbouring S)", "isotope": "67Zn", "quadrupole_coupling_size_MHz": 0.225, "highest_NQR_line_MHz": 0.068}, "Zn8": {"Vzz_1e21_V_per_m2": -0.076, "asymmetry": 0.0, "Vzz_axis": "along c (towards a neighbouring S)", "isotope": "67Zn", "quadrupole_coupling_size_MHz": 0.223, "highest_NQR_line_MHz": 0.067}, "Zn9": {"Vzz_1e21_V_per_m2": 0.009, "asymmetry": 0.0, "Vzz_axis": "along c (towards a neighbouring S)", "isotope": "67Zn", "quadrupole_coupling_size_MHz": 0.027, "highest_NQR_line_MHz": 0.008}, "Zn10": {"Vzz_1e21_V_per_m2": 0.01, "asymmetry": 0.0, "Vzz_axis": "along c (towards a neighbouring S)", "isotope": "67Zn", "quadrupole_coupling_size_MHz": 0.03, "highest_NQR_line_MHz": 0.009}, "Zn11": {"Vzz_1e21_V_per_m2": -0.076, "asymmetry": 0.0, "Vzz_axis": "along c (towards a neighbouring S)", "isotope": "67Zn", "quadrupole_coupling_size_MHz": 0.223, "highest_NQR_line_MHz": 0.067}, "Zn12": {"Vzz_1e21_V_per_m2": 0.026, "asymmetry": 0.0, "Vzz_axis": "along c (towards a neighbouring S)", "isotope": "67Zn", "quadrupole_coupling_size_MHz": 0.077, "highest_NQR_line_MHz": 0.023}, "Zn13": {"Vzz_1e21_V_per_m2": 0.041, "asymmetry": 0.0, "Vzz_axis": "along c (towards a neighbouring S)", "isotope": "67Zn", "quadrupole_coupling_size_MHz": 0.12, "highest_NQR_line_MHz": 0.036}, "Zn14": {"Vzz_1e21_V_per_m2": 0.011, "asymmetry": 0.0, "Vzz_axis": "along c (towards a neighbouring S)", "isotope": "67Zn", "quadrupole_coupling_size_MHz": 0.032, "highest_NQR_line_MHz": 0.01}, "Zn15": {"Vzz_1e21_V_per_m2": -0.076, "asymmetry": 0.0, "Vzz_axis": "along c (towards a neighbouring S)", "isotope": "67Zn", "quadrupole_coupling_size_MHz": 0.223, "highest_NQR_line_MHz": 0.067}, "Zn16": {"Vzz_1e21_V_per_m2": 0.008, "asymmetry": 0.0, "Vzz_axis": "along c (towards a neighbouring S)", "isotope": "67Zn", "quadrupole_coupling_size_MHz": 0.024, "highest_NQR_line_MHz": 0.007}, "Zn17": {"Vzz_1e21_V_per_m2": 0.01, "asymmetry": 0.0, "Vzz_axis": "along c (towards a neighbouring S)", "isotope": "67Zn", "quadrupole_coupling_size_MHz": 0.031, "highest_NQR_line_MHz": 0.009}, "Zn18": {"Vzz_1e21_V_per_m2": 0.01, "asymmetry": 0.0, "Vzz_axis": "along c (towards a neighbouring S)", "isotope": "67Zn", "quadrupole_coupling_size_MHz": 0.029, "highest_NQR_line_MHz": 0.009}, "S1": {"Vzz_1e21_V_per_m2": 0.077, "asymmetry": 0.0, "isotope": "33S", "quadrupole_coupling_size_MHz": 0.129, "highest_NQR_line_MHz": 0.064}, "S2": {"Vzz_1e21_V_per_m2": 0.013, "asymmetry": 0.0, "isotope": "33S", "quadrupole_coupling_size_MHz": 0.022, "highest_NQR_line_MHz": 0.011}, "S3": {"Vzz_1e21_V_per_m2": 0.078, "asymmetry": 0.0, "isotope": "33S", "quadrupole_coupling_size_MHz": 0.131, "highest_NQR_line_MHz": 0.066}, "S4": {"Vzz_1e21_V_per_m2": 0.012, "asymmetry": 0.0, "isotope": "33S", "quadrupole_coupling_size_MHz": 0.021, "highest_NQR_line_MHz": 0.01}, "S5": {"Vzz_1e21_V_per_m2": 0.077, "asymmetry": 0.0, "isotope": "33S", "quadrupole_coupling_size_MHz": 0.129, "highest_NQR_line_MHz": 0.065}, "S6": {"Vzz_1e21_V_per_m2": 0.013, "asymmetry": 0.0, "isotope": "33S", "quadrupole_coupling_size_MHz": 0.021, "highest_NQR_line_MHz": 0.011}, "S7": {"Vzz_1e21_V_per_m2": 0.2, "asymmetry": 0.0, "isotope": "33S", "quadrupole_coupling_size_MHz": 0.336, "highest_NQR_line_MHz": 0.168}, "S8": {"Vzz_1e21_V_per_m2": 0.2, "asymmetry": 0.0, "isotope": "33S", "quadrupole_coupling_size_MHz": 0.336, "highest_NQR_line_MHz": 0.168}, "S9": {"Vzz_1e21_V_per_m2": 0.0}, "S10": {"Vzz_1e21_V_per_m2": 0.0}, "S11": {"Vzz_1e21_V_per_m2": 0.2, "asymmetry": 0.0, "isotope": "33S", "quadrupole_coupling_size_MHz": 0.335, "highest_NQR_line_MHz": 0.168}, "S12": {"Vzz_1e21_V_per_m2": 0.078, "asymmetry": 0.0, "isotope": "33S", "quadrupole_coupling_size_MHz": 0.131, "highest_NQR_line_MHz": 0.066}, "S13": {"Vzz_1e21_V_per_m2": 0.012, "asymmetry": 0.0, "isotope": "33S", "quadrupole_coupling_size_MHz": 0.02, "highest_NQR_line_MHz": 0.01}, "S14": {"Vzz_1e21_V_per_m2": 0.0}, "S15": {"Vzz_1e21_V_per_m2": 0.2, "asymmetry": 0.0, "isotope": "33S", "quadrupole_coupling_size_MHz": 0.336, "highest_NQR_line_MHz": 0.168}, "S16": {"Vzz_1e21_V_per_m2": 0.0}, "S17": {"Vzz_1e21_V_per_m2": 0.0}, "S18": {"Vzz_1e21_V_per_m2": 0.0}}}, "ground_state": {"method": "r²SCAN", "program": "dft", "energy_above_hull_meV_per_atom": 0, "magnetic_order": "none"}, "notes_on_the_results": {"notes": ["At S9, S10, S14, S16, S17 and S18, Vzz is under 0.005 in size, and is counted as zero."]}, "run_times": {"this_property": ["r²SCAN single point with electric field gradients (36 atoms, 100 k-points): 19 s on 16 vCPUs (AMD EPYC)."]}}